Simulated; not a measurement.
{"formula": "Bi3Te2Se2", "space_group": "C2/m", "property": "Bader charges", "method": {"name": "r²SCAN+rVV10, with Bader's analysis of the density", "program": "our DFT code", "known_error": "In our tests on over 100 crystals, our DFT code's and VASP's mean charges of an element differed by 0.01 e in the median, and by about 0.3 e at most, in perchlorates, where our DFT code's match a calculation with all the electrons."}, "notes": ["A Bader charge is not an oxidation state: in a salt it's usually smaller, and in an alloy it also counts how the atoms share the space.", "Our own script averages the atoms' charges, and gives any maximum of the density on a bond between two like atoms of a non-metal or metalloid to those atoms.", "Electrons between the atoms, as in an electride, count as an atom's unless the density has a maximum there.", "The values leave out spin–orbit coupling."], "structure": {"cell": {"a": 14.271, "b": 4.34, "c": 7.443, "beta": 94.35}, "sites": [["Bi", "2a", 0, 0, 0], ["Bi", "4i", 0.2582, 0, 0.7509], ["Te", "4i", 0.1172, 0, 0.3861], ["Se", "4i", 0.3719, 0, 0.0961]], "relaxed_in": "r²SCAN+rVV10", "starting_structure": "a calculated one from the Alexandria database"}, "values": {"mean_charges_e": {"Bi": 0.84, "Te": -0.47, "Se": -0.79}, "mean_basin_volumes_Å3": {"Bi": 26.8, "Te": 42.3, "Se": 32.3}}, "ground_state": {"method": "r²SCAN+rVV10", "program": "our DFT code", "energy_above_hull_meV_per_atom": 78, "magnetic_order": "none"}, "run_times": {"this_property": ["Our DFT code, r²SCAN+rVV10 single point with Bader charges (7 atoms, 432 k-points): 16 s on 16 vCPUs (AMD EPYC)."]}}